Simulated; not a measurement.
{"formula": "RbCdRuBr6", "space_group": "C2", "property": "band gap", "method": {"name": "HSE06, without phonons or spin–orbit coupling", "program": "dft", "known_error": "In our one test on a magnet of a 4d or 5d metal HSE06's gap was about 2 eV wider than the measured one, and in 44 magnetic insulators of 3d metals it missed by 0.7 eV on average."}, "notes": ["An atomic sphere holds only a third to three quarters of a 4d or 5d ion's spin.", "Coordinates of k are in the reciprocal axes of the conventional cell.", "The remaining notes are on the crystal's structure and ground state.", "r²SCAN+rVV10 can choose the wrong magnetic order, or give one to a crystal that really has none."], "caution": "The crystal's structure or ground state is in some doubt; see the notes after the results.", "values": {"band_gap_eV": 1.97, "gap_type": "direct", "valence_top_at": "zone-boundary point k = (0.5, 0.5, −0.5)", "conduction_bottom_at": "zone-boundary point k = (0.5, 0.5, −0.5)", "least_direct_gap_eV": 1.97, "sizes_of_the_largest_moments_within_atomic_spheres_μB": {"Ru": 0.81}}, "structure": {"cell": {"a": 15.837, "b": 11.573, "c": 7.03, "beta": 113.97}, "sites": [["Rb", "2a", 0, 0, 0], ["Rb", "2b", 0, 0.4253, 0.5], ["Cd", "4c", 0.2434, 0.7881, 0.6983], ["Ru", "4c", 0.2462, 0.1281, 0.7838], ["Br", "4c", 0.1391, 0.253, 0.8816], ["Br", "4c", 0.1399, 0.152, 0.4076], ["Br", "4c", 0.1492, 0.9594, 0.7942], ["Br", "4c", 0.1499, 0.4867, 0.2854], ["Br", "4c", 0.1499, 0.626, 0.8312], ["Br", "4c", 0.158, 0.7898, 0.27]], "relaxed_in": "r²SCAN+rVV10", "starting_structure": "a calculated one from the Alexandria database"}, "ground_state": {"method": "r²SCAN+rVV10", "program": "dft", "energy_above_hull_meV_per_atom": 60, "band_gap_eV": 0.58, "magnetic_order": "ferromagnetic", "kind_of_order_is_decided_in_this_method": false}, "notes_on_the_results": {"notes": ["Both edges belong to the minority spin.", "The valence bands are as high at a point near k = (0.48, 0, −0.48), to within 0.01 eV.", "The remaining notes are on the crystal's structure and ground state.", "The crystal's relaxation began in space group P312 with 9 atoms in the primitive cell, and didn't keep that symmetry.", "The ground state leaves out spin–orbit coupling, which is strong on Ru, and can change or remove the moments, and with them the order and any gap."]}, "run_times": {"this_property": ["HSE06 single point with band energies (18 atoms, 12 k-points, bands at 5 k-points, spin-polarised): 2.3 min on 16 vCPUs (Intel Xeon)."]}}